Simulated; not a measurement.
{"formula": "Sc4ZrCo", "space_group": "C2/m", "property": "relaxed structure and formation energy", "method": {"name": "r²SCAN", "program": "dft", "known_error": "On magnetic metals in our tests, it missed measured formation enthalpies by 0.08 eV per atom and volumes by 2% on average. Its competing phases and elements may have used any of our builds. Put on one zero, their energies agreed within 0.13 meV per atom in nine of ten, but about one magnetic run in fifty ended in another state."}, "notes": ["A learned potential took the relaxation's first steps, and DFT finished it. No distortion of lower symmetry was looked for, except any that an order of spins or orbitals brings, so the crystal may be unstable against one.", "The hull is built from a list of measured and predicted phases of these elements, in the same method. Most of those were relaxed by a learned potential and then loosely by DFT, which in a few left the potential's cell as it was.", "In our tests the cohesive energies of 22 transition metals missed by 0.4 eV per atom on average, and a compound carries its elements' errors in proportion.", "The states at the Fermi level are averaged over about 0.1 eV.", "A label such as Sc1 counts that element's sites, in the structure's order.", "The formation energy is relative to hcp Sc (ferromagnetic in r²SCAN, unlike the real metal; the moments lower that metal by about 40 meV per Sc atom), ω-Zr (lower in r²SCAN than its usual form) and ferromagnetic fcc Co (lower in r²SCAN than its usual form).", "Our list of phases has no other structure of this formula, so none was compared.", "r²SCAN puts the magnetic metals Cr, Fe and Co too low in energy beside many of their compounds, so one that has been made can seem unstable, most of all where that element is among its competing phases. In our tests, the formation energies of CoSb, Co₂P, Zr₂Co, HfCo₂, FeGe, FeSi and Cr₃Si lay about 0.1 to 0.2 eV per atom above measured ones, but those of Pt's alloys with Cr or Fe (CrPt₃, FePt, FePt₃ and Fe₃Pt) lay about as far below.", "r²SCAN can give a metal moments that are too large, or that the real one lacks, and can choose the wrong order."], "values": {"formation_energy_eV_per_atom": -0.06, "energy_above_hull_meV_per_atom": 57, "cohesive_energy_eV_per_atom": 4.48, "band_gap_eV": 0.0, "states_at_fermi_level_per_eV_per_atom": 0.88, "unenhanced_sommerfeld_coefficient_mJ_per_K2_per_mol_of_atoms": 2.08, "density_g_per_cm3": 4.26, "volume_Å3_per_atom": 21.43, "magnetic_order": "ferrimagnetic", "kind_of_order_is_decided_in_this_method": true, "net_moment_μB_per_formula_unit": 0.14, "dimensions_of_bonding": 3, "is_polar": false, "nearest_neighbours_Å": {"Sc–Co": 2.64, "Sc–Zr": 3.09}, "neighbours": {"Sc1": "2 Co at 2.84 Å, 8 Sc at 3.08 to 3.42 Å and 3 Zr (2 at 3.26 and 1 at 3.45 Å)", "Sc2": "2 Co at 2.64 Å (77° apart), 8 Sc at 3.08 to 3.34 Å and 2 Zr at 3.09 Å", "Zr": "10 Sc (4 at 3.09, 4 at 3.26 and 2 at 3.45 Å) and 2 Zr at 3.27 Å", "Co": "8 Sc (4 at 2.64 and 4 at 2.84 Å) [cube]"}, "shortest_distances_of_other_pairs_Å": {"Co–Co": 3.27, "Zr–Co": 3.81}, "lowest_mixture_of_other_formulas": [{"formula": "Sc", "share_of_atoms": 0.573}, {"formula": "ScZrCo2", "space_group": "Fm-3m", "share_of_atoms": 0.333, "formation_energy_eV_per_atom": -0.344, "structure_is_from": "the Materials Project"}, {"formula": "ScZr8", "space_group": "P6/mmm", "share_of_atoms": 0.094, "formation_energy_eV_per_atom": -0.02, "structure_is_by_analogy": true}], "energy_above_that_mixture_meV_per_atom": 57}, "structure": {"cell": {"a": 11.097, "b": 3.271, "c": 7.613, "beta": 111.46}, "sites": [["Sc", "4i", 0.3337, 0, 0.2056], ["Sc", "4i", 0.3682, 0, 0.6352], ["Zr", "2a", 0, 0, 0], ["Co", "2c", 0, 0, 0.5]], "relaxed_in": "r²SCAN", "before_relaxation": {"source": "a calculated one from the Alexandria database", "space_group": "C2/m", "cell": {"a": 10.91, "b": 3.288, "c": 7.513, "beta": 110.79}, "sites": [["Sc", "4i", 0.3309, 0, 0.1996], ["Sc", "4i", 0.3706, 0, 0.6315], ["Zr", "2a", 0, 0, 0], ["Co", "2c", 0, 0, 0.5]]}}, "run_times": {"relaxation_and_ground_state": ["The learned potential PET-OMat, first guess at the structure, which DFT may not use (6 atoms): 10 s on 4 vCPUs (AMD EPYC).", "r²SCAN single point, 5 runs (6 atoms): from 12 s (288 k-points, light settings) to 32 s (288 k-points, spin-polarised, light settings) on 4 vCPUs (AMD EPYC), summing to 2.0 min.", "r²SCAN single point, 12 runs (spin-polarised): from 12 s (12 atoms, 144 k-points, light settings) to 2.8 min (12 atoms, 480 k-points) on 16 vCPUs (AMD EPYC), summing to 13 min.", "r²SCAN relaxation, 3 runs (spin-polarised): from 27 s (6 atoms, 375 k-points, 6 steps) to 91 s (24 atoms, 72 k-points, 5 steps) on 16 vCPUs (AMD EPYC), summing to 2.6 min.", "r²SCAN single point with band energies (6 atoms, 960 k-points, bands at 488 k-points, spin-polarised): 42 s on 16 vCPUs (AMD EPYC).", "Together these used 4.4 vCPU-hours."]}}